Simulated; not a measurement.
{"formula": "Zn5Se4S", "space_group": "R3m", "property": "point defect", "of": {"defect": "interstitial Se"}, "method": {"name": "r²SCAN supercell at one k-point, searched from several starting structures in PBEsol, corrected for its size, and set against HSE06's band edges", "program": "VASP 6.6.1, with our DFT code for the band edges and the permittivity, and pydefect 0.10.1 for the correction", "known_error": "This sort of defect wasn't checked systematically, but donors' levels deeper than 0.1 eV were 0.4 eV from measured ones on average, and anion vacancies' 0.6 eV; formation energies were 0.5 eV off for Schottky and Frenkel pairs, nearly all in halides, and a like calculation of neutral oxygen vacancies was 0.8 eV off."}, "notes": ["Charges from +2 to −2 were calculated, in a supercell of 70 atoms whose images lie 10.5 Å apart. There, at one mean-value k-point, away from Γ, VASP relaxed 22 defect structures with PBEsol, and then, with r²SCAN, the best at each charge that the defect held. A relaxation stops, often at its first step in the second functional, once it is predicted to gain under 4 meV more in the first or 8 meV in the second, and that gain is counted. One that runs out of steps may have up to 50 meV left. The size correction (after Kumagai and Oba) uses a static permittivity of 9.3 to 9.4 by axis.", "The remaining notes are on the crystal's structure and ground state.", "The gap in r²SCAN is typically 20 to 30% too narrow, by our tests."], "structure": {"cell": {"a": 3.967, "c": 48.6}, "sites": [["Zn", "3a", 0, 0, 0], ["Zn", "3a", 0, 0, 0.1978], ["Zn", "3a", 0, 0, 0.3956], ["Zn", "3a", 0, 0, 0.5988], ["Zn", "3a", 0, 0, 0.7968], ["Se", "3a", 0, 0, 0.1474], ["Se", "3a", 0, 0, 0.5484], ["Se", "3a", 0, 0, 0.7464], ["Se", "3a", 0, 0, 0.9495], ["S", "3a", 0, 0, 0.3476]], "relaxed_in": "r²SCAN", "starting_structure": "a calculated one from the Materials Project"}, "values": {"host_band_gap_eV": 2.45, "stable_charges": [1, 0], "transition_levels": [{"charges": "+1/0", "above_valence_band_eV": 0.07, "below_conduction_band_eV": 2.38}], "formation_energy_with_fermi_level_at_valence_band_top_eV": {"+2": 2.18, "+1": 2.11, "0": 2.18, "-1": 5.05, "-2": 7.8}, "formation_energy_with_fermi_level_in_mid_gap_eV": 2.18, "growth_for_these_energies": {"favours_the_defect": "most", "chemical_potentials_from_elements_at_0_K_eV": {"Se": 0.0}, "in_equilibrium_with": ["the phases into which the crystal would decompose, in its place", "elemental Se"]}, "opposite_growth": {"chemical_potentials_from_elements_at_0_K_eV": {"Se": -1.7}, "in_equilibrium_with": ["the phases into which the crystal would decompose, in its place", "elemental Zn", "solid ZnS from the Materials Project"], "adds_to_formation_energy_eV": 1.7}, "unpaired_electrons": {"+1": 1, "0": 0}}, "ground_state": {"method": "r²SCAN", "program": "our DFT code", "energy_above_hull_meV_per_atom": 8, "magnetic_order": "none"}, "repeats": [{"of": "the study of a defect", "report": ["With r²SCAN, our DFT code recomputed the charge states that are stable or nearly so, on VASP's structures, with its own PAW files and elemental energies. The conditions of growth, the permittivity and HSE06's shift of the band edges weren't recomputed. Our DFT code's orbitals weren't examined, so VASP's runs decide which states count, and which of them move with a band edge. VASP's values are in brackets. Counting from the valence-band top, it has (+1/0) at 0.09 eV (0.07 eV). The defect's formation energy in mid-gap is 2.20 eV (2.18 eV), and its cost there from its element is 2.20 eV (2.18 eV).", "VASP finds no acceptor level, and the states that our DFT code repeated give none."], "run_times": {"this_calculation": ["Our DFT code, r²SCAN single point, 4 runs (1 k-point): from 47 s (71 atoms, charged cell) to 1.9 min (71 atoms, spin-polarised, charged cell) on 4 vCPUs (AMD EPYC), summing to 4.3 min.", "pydefect, finite-size charge corrections, 2 runs: 3 s each on 4 vCPUs (AMD EPYC).", "Our DFT code, r²SCAN single point with band energies (10 atoms, 100 k-points, bands at 26 k-points): 17 s on 4 vCPUs (AMD EPYC).", "Together these used 19 vCPU-minutes."]}}], "notes_on_the_results": {"notes": ["Aligned by the mean electrostatic potential, HSE06's valence-band top lies 0.34 eV below r²SCAN's, and its conduction-band bottom 0.22 eV above r²SCAN's, whose gap is 1.89 eV with the supercell's settings. Unless it is said below, a deep level stays put while those edges move, so its depth changes by that edge's shift.", "No negative state was found to be stable in the gap (though the crossing (0/−1) lies only 0.42 eV inside the conduction band).", "At a charge of 0, it has 1 S at 2.18 Å and 2 Zn at 2.39 to 2.43 Å, and one S atom has moved 1.2 Å away from it. At a charge of +1, with one unpaired electron and 62% of the atoms' spin on two Se, it has 1 Se at 2.30 Å and 2 Zn at 2.38 to 2.75 Å, and one Se atom has moved 0.9 Å away from it.", "At a charge of +2 it or the atoms near it can rearrange, but the best such structure that was found misses being stable by 0.07 eV where it comes nearest: it has 3 Se at 2.32 to 2.82 Å and 2 Zn at 2.59 to 2.73 Å.", "These energies put the crystal 8 meV per atom above its competing phases of other formulas, which is within the functional's error, so it is taken as level with them, which narrows the chemical potentials' range or fixes them.", "The level (+1/0) lies inside r²SCAN's own valence band, and would leave the gap if it moved with that edge to HSE06's. The level (+1/0) lies so near the valence-band top that the charge +1 may not be stable. Each charge's spin was chosen in PBEsol, at a k-point that splits degenerate levels, so a higher one may be the true one. Only its likeliest places were calculated, so a lower one may have been missed. Only the nearest neighbours are listed, so longer bonds may be left out. HSE06 often makes so wide a gap too narrow, by a few tenths of an eV or, in the widest, by over 2 eV, so levels may lie further from one edge or both than is given, and one just inside the true gap may be missed. The edges' error also passes into the formation energies of charged states, and of those with a shallow or localised carrier."]}, "run_times": {"this_property": ["Our DFT code, r²SCAN single point (10 atoms, 49 k-points): 9 s on 4 vCPUs (AMD EPYC).", "Our DFT code, HSE06 single point (10 atoms, 49 k-points): 25 s on 16 vCPUs (AMD EPYC).", "Our DFT code, r²SCAN single point with band energies (10 atoms, 100 k-points, bands at 4 k-points): 13 s on 4 vCPUs (AMD EPYC).", "Our DFT code, r²SCAN DFPT Γ-point phonons, permittivity and Born charges with their ground state (10 atoms, 100 k-points, further k-points of its own for the field's response): 76 s on 16 vCPUs (AMD EPYC).", "pydefect, finite-size charge corrections, 18 runs: 2 to 3 s each on 4 vCPUs (AMD EPYC), summing to 42 s.", "Its runs, timed or not, include those on the perfect crystal, and any on an element, but not those behind its hull of competing phases."]}}